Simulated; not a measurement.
{"formula": "Ba4SrAu5", "space_group": "P4/mmm", "property": "optical response and colour of a metal", "method": {"name": "r²SCAN", "program": "dft", "known_error": "In our tests on 21 metals, its reflectance near 633 nm missed the measured one by 4 percentage points in the median, but by 19 to 28 in copper, TiN and AuAl₂, and in an earlier test by 38 in VN."}, "notes": ["The spectrum is that of independent particles, without local fields or spin–orbit coupling. The free electrons' damping isn't calculated, but taken as 0.1 eV. The transitions between bands are smeared by 0.1 eV, and their lifetimes, which would smooth peaks and dips, are left out.", "A reflectance is a flat surface's at normal incidence, and the colour is that of its mirror reflection in daylight. They and ε are means over polarisations. The film is free-standing and has that mean ε, and the sunlight is AM1.5G. The sphere is far smaller than the wavelength, and a value for a range is a mean over photon energy. The dip is the lowest clear local minimum from 390 to 750 nm, and its place is only rough.", "r²SCAN puts the filled d bands of Au too high, so any transitions from them begin too low, in a true metal by some tenths of an eV.", "The lowest plasmon is taken as the first energy at which ε₁ rises through zero with an ε₂ under 2, or under 5 if that zero is sharp. The strongest peak of energy loss can lie far higher. Over 8 eV ε₁ often grazes zero, so the plasmon can be many eV wide, and another zero could have counted. Its energy hasn't been tested against measurement."], "structure": {"cell": {"a": 3.955, "c": 19.712}, "sites": [["Ba", "2g", 0, 0, 0.1948], ["Ba", "2g", 0, 0, 0.3983], ["Sr", "1a", 0, 0, 0], ["Au", "1d", 0.5, 0.5, 0.5], ["Au", "2h", 0.5, 0.5, 0.0897], ["Au", "2h", 0.5, 0.5, 0.2968]], "relaxed_in": "r²SCAN", "starting_structure": "a calculated one from the Alexandria database"}, "values": {"unscreened_plasma_energy_of_free_electrons_eV": 4.66, "least_unscreened_plasma_energy_over_polarisations_eV": 4.34, "polarisation_of_plasmon_and_onset": "none, as they are those of the mean ε", "lowest_plasmon_eV": 9.17, "interband_onset_eV": null, "reflectance_percent": {"450 nm": 20, "550 nm": 37, "633 nm": 45, "650 nm": 47}, "permittivity_at_633_nm": {"ε1": -2.5, "ε2": 5.8}, "dip_in_reflectance": {"wavelength_nm": 430, "reflectance_percent": 15}, "interband_ε2": {"0.5 eV": 18, "0.75 eV": 6.4, "1 eV": 6.0, "1.25 eV": 5.7, "1.5 eV": 6.2, "2 eV": 5.4, "3 eV": 3.0, "5 eV": 5.7}, "plasmonic_quality_−ε1/ε2_at_633_nm": 0.43, "colour_CIELAB": {"L*": 68, "a*": -4, "b*": 22, "C*": 22}, "sunlight_absorbed_by_an_opaque_piece_percent": 45, "daylight_through_a_10_nm_film_percent": 57, "width_of_hyperbolic_range_eV": 0.0, "absorption_of_a_small_sphere_in_water_um2_per_um3": {"400 to 700 nm": 33, "700 to 1350 nm": 14}, "mean_interband_ε2_from_800_to_2500_nm": 7.0}, "ground_state": {"method": "r²SCAN", "program": "dft", "energy_above_hull_meV_per_atom": 35, "magnetic_order": "none"}, "notes_on_the_results": {"notes": ["The free electrons' plasma energy is 4.66 eV (4.8 across c and 4.3 along c). The mean ε₁ first rises through zero at 2.68 eV, but with an ε₂ of 3.4 that is too damped to count as a plasmon. With such a loss a zero counts only if its width is under a fifth of its energy, and this one's width is 0.87 eV. The lowest zero that is sharp, or has little loss, is the plasmon at 9.17 eV.", "Up to 8 eV, the mean ε₂ of the transitions between bands has local peaks of 7.9 at 3.7 eV and 7.3 at 4.7 eV. It is already over 1 at 0.3 eV, the lowest energy that is looked at, so no onset is given. A clear window, in which it stays under 1 just above the plasmon, is looked for only where the plasmon lies under 5 eV.", "Between 0.5 and 5 eV, a small sphere of it in water absorbs with its most prominent peak at 2.57 eV, where its cross-section for each volume is 45 μm² per μm³ and ε is −0.66 + 4.2i. By 5 eV that cross-section has risen further, to 79. The sphere's plasmon needs ε₁ near −3.5 and a small ε₂.", "From 3.96 eV to 4.09 eV, ε₁ is negative for one polarisation and positive for another, and that is the widest of several such stretches. But to count as hyperbolic it has to be larger in size than ε₂ in both, and no such range is 0.05 eV wide. Within that stretch it comes nearest at 4.04 eV, where ε is 0.50 + 5.8i across c and −0.20 + 6.4i along c."]}, "run_times": {"this_property": ["r²SCAN single point with independent-particle optics (10 atoms, 256 k-points, 128-point k-mesh for the optics, 185 bands, k·p interpolation between the k-points): 1.8 min on 4 vCPUs (AMD EPYC)."]}}